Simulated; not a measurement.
{"what": "Modifying a surface, as before an etch: added Cl, on bare Si(100), with buckled dimers (p(2×2))", "coverage": "4 Cl atoms in the cell, which is 3.4 per nm², or 1/2 for each (1×1) cell of the unreconstructed face", "series": "The coverage changes, through 2, 4, 6, 8, 10, 12 and 16 in the cell.", "method": "Plane-wave PAW DFT in our DFT code, with a smooth cutoff centred on 570 eV, a Γ-centred 3×3 mesh, a dipole correction, and Gaussian smearing of 0.02 eV, extrapolated to zero. Slabs and gases were relaxed in r²SCAN+rVV10. RPBE, rev-vdW-DF2 and HSE06 are single points on the r²SCAN+rVV10 structures and lattice, and of those only rev-vdW-DF2 has dispersion. The cell keeps the untreated lattice, so a modified layer can be strained. Energies have no zero-point, thermal or spin–orbit terms, and none is a barrier. Each slab's energy had a search for lower electronic states, spin-polarised ones included (a lighter one in HSE06). Each gas is the lowest of a few shapes, in each functional's own lowest spin, which needn't be the measured ground state.", "starting_surface": "H₁₆Si₅₆, over 118.2 Å². The slab was cut from the bulk crystal, with 7 atomic layers and an H-capped back. The lowest 2 layers and their H are held. The p(2×2) buckling stands in for the real face's closely related c(4×2).", "search": "Basin hopping with short anneals, on the learned potentials PET-MAD-XS and PET-MAD-S (1.6), which have no spin, tried 4,885 structures, with the added atoms on the surface, in its bonds and beneath it. The lowest structures on like materials and with other added elements were also tried here, first on a learned potential. The structure shown was missed by this coverage's own search, and made from the lowest with another element in the added one's place. The surface's own atoms could move, but none was added or lost. A structure didn't count if a molecule had come off, if two like added atoms had bonded, if one lay among the held atoms, or if it stood over 6 Å above the starting top. DFT calculated 16 of them and relaxed 5, with PET-MAD-S choosing the optimiser's steps. The lowest in this cell needn't be the real surface's form, nor one that it can reach.", "known_errors": "This kind's check against measurements passed for structures, and missed for energies and levels. In r²SCAN+rVV10, 25 bond lengths of adatoms on metals, Si and Ge were off by a mean 1.3% (0.03 Å), and the commonest site was right in all 30 layers, though for I on Ni(100) the lowest structure was a rebuilt one, and not the measured overlayer. It overbound H, O, Cl and I on metals by a mean 12% of the bond to the free atom (0.41 eV in 14 cases, against a mark of 8%), and by 28% in the four with a halogen. On those 14, rev-vdW-DF2 erred by 12% and RPBE by 5%. They take the lowest calculated coverage, which can be below the measured one. In r²SCAN+rVV10, eight changes of a work function, ionisation energy or electron affinity were off by a mean 38% (0.51 eV, against a mark of 25%), and 11 of 12 measured signs were right. The largest error was 87% (2.6 eV), for O on diamond, where the search found a rebuilt layer that the real surface needn't have. No binding energy was checked on a semiconductor. Against nine measured enthalpies of reactions among main-group gases, the bare electronic energies were off by a mean 2% (0.16 eV) in r²SCAN+rVV10, 8% in RPBE, 5% in rev-vdW-DF2 and 2% in HSE06. Against four of tungsten's fluorides, which also lack spin–orbit coupling, r²SCAN+rVV10 overbound by a mean 7% (0.9 eV). Removal energies haven't been checked against measurements, and aren't etch rates. They can jump by several eV between coverages, with how well the hole heals. Of about 1,600 whose remaining atoms another calculation also reached, a fifth were over 10% lower with the rest in its lowest known form. RPBE's removal energies can be far below the others'. In one test each on Si, TiN and HfO₂, relaxing the slabs in RPBE at its own volume raised them by 1, 5 and 19% (up to 0.65 eV), which closed under a fifth of that difference. A second search, twice as hard and from another seed, ended over 0.05 eV a cell above or below the first in 3 of 78 plain overlayers, and in 33 of 76 rebuilt layers. Those 33 differed by a median 3% of the mean reaction energy (0.04 eV), and four by over 10%. On the same structures and one k-point, VASP differed from our DFT code by a mean 0.7% in both 173 reaction energies (0.01 eV) and 100 removal energies (0.03 eV).", "lowest_structure_in_r²SCAN+rVV10": "The added atoms lie on the surface, and break none of its back bonds.", "reaction_energies_eV (negative is downhill)": [{"reaction": "1/2 Cl₂(g) → Cl(surface)", "mean_from_the_starting_surface": {"r²SCAN+rVV10": -2.84, "RPBE": -2.38, "rev-vdW-DF2": -2.61, "HSE06": -2.67}, "methods_on_its_sign": "they agree", "mean_from_2_to_4_in_the_cell": {"r²SCAN+rVV10": -2.85, "RPBE": -2.38, "rev-vdW-DF2": -2.62, "HSE06": -2.67}}, {"reaction": "Cl(g) → Cl(surface)", "mean_from_the_starting_surface": {"r²SCAN+rVV10": -4.15, "RPBE": -3.67, "rev-vdW-DF2": -4.03, "HSE06": -3.98}, "methods_on_its_sign": "they agree"}, {"reaction": "HCl(g) → Cl(surface) + 1/2 H₂(g)", "mean_from_the_starting_surface": {"r²SCAN+rVV10": -1.88, "RPBE": -1.48, "rev-vdW-DF2": -1.75, "HSE06": -1.69}, "methods_on_its_sign": "they agree"}], "taking_off_an_atom": {"about": "The energy to take one atom of the surface into the gas, alone or with ligands from within 5 Å. PET-MAD-S ranked up to 12 unlike atoms that have enough within that reach, mostly with only their own and the nearest others, and DFT relaxed what the easiest of those left behind. That had no further search, so each value is an upper bound on its reaction's energy in this cell. A lone atom was taken from a modified site. Bonds and moves are net changes, since a like atom can drop into the hole. Only these products were tried.", "from_this_surface": [{"leaves_as": "SiCl(g)", "its_unpaired_electrons_in_r²SCAN+rVV10": 1, "energy_eV": {"r²SCAN+rVV10": 5.94, "RPBE": 4.96, "rev-vdW-DF2": 5.47, "HSE06": 5.74}, "methods_on_the_sign": "they agree", "bonds_cut": {"Si–Si": 3, "Si–Cl": 1}, "its_ligands": "It had none of its 1 ligand, and took 1 from other atoms.", "atoms_tried": 7, "largest_move_of_the_rest_Å": 0.54}, {"leaves_as": "SiCl₂(g)", "its_unpaired_electrons_in_r²SCAN+rVV10": 0, "energy_eV": {"r²SCAN+rVV10": 5.44, "RPBE": 4.14, "rev-vdW-DF2": 4.75, "HSE06": 5.16}, "methods_on_the_sign": "they agree", "bonds_cut": {"Si–Si": 3, "Si–Cl": 1}, "its_ligands": "It had 1 of its 2 ligands, and took 1 from other atoms.", "atoms_tried": 4, "largest_move_of_the_rest_Å": 0.82}], "from_the_starting_surface": [{"leaves_as": "Si(g)", "its_unpaired_electrons_in_r²SCAN+rVV10": 2, "energy_eV": {"r²SCAN+rVV10": 6.2, "RPBE": 5.56, "rev-vdW-DF2": 5.83, "HSE06": 6.2}, "methods_on_the_sign": "they agree", "bonds_cut": {"Si–Si": 3}, "atoms_tried": 4, "largest_move_of_the_rest_Å": 0.83}]}, "the_modified_layer": {"about": "All in r²SCAN+rVV10, as means over each group. For the surface's own atoms, two numbers are the values before and after the modification. Bonds are judged by distance. A back bond joins two of the starting surface's atoms, other than H and terminal groups, and counts as broken once it's 25% longer or another atom has gone into it. ICOHP (more negative for a stronger covalent bond, and not a bond energy) and the bond order ICOBI come from our DFT code's own, still provisional projection, and compare only between bonds of the same elements. Bader's charges are left out where their basins are in doubt. Löwdin's depend on the projection, and show only trends.", "added_atoms": [{"atoms": "4 Cl, bonded to 1 Si", "height_over_those_Å": 1.93, "Bader_charge_e": -0.77, "Löwdin_charge_e": -0.21, "Cl–Si": {"length_Å": 2.067, "ICOHP_eV": -7.12, "ICOBI": 0.9}}], "lowest_and_highest_added_atom_over_the_starting_top_Å": [1.65, 1.65], "mean_distance_to_the_nearest_like_added_atom_Å": {"Cl": 3.87}, "the_surface's_atoms": [{"atoms": "4 Si, bonded to 1 Cl of the added atoms", "rise_Å": 0.08, "Bader_charge_e": [-0.02, 0.71], "change_of_Löwdin_charge_e": 0.31, "back_bonds_an_atom": {"before": 3.0, "kept": 3.0}, "kept_back_bonds": {"to": "Si", "length_Å": [2.352, 2.378], "ICOHP_eV": [-5.59, -5.28], "ICOBI": [1.001, 0.874]}}], "broken_back_bonds_in_the_cell": 0}, "levels_eV": {"about": "The edges are the highest filled and lowest empty levels on the mesh, from the vacuum over the top face. The whole slab's are often states of its untreated back, so the upper half's take only levels with a third or more of their weight above about the starting slab's middle, and can jump by 1 eV or more as a level crosses that share. They are a thin slab's, which may be surface states, and aren't the bulk's ionisation energy or electron affinity.", "edges": {"r²SCAN+rVV10": {"before": {"whole_slab": [-5.34, -4.99], "upper_half": [-5.34, -4.99]}, "after": {"whole_slab": [-5.75, -5.04], "upper_half": [-5.75, -5.04]}}, "HSE06": {"before": {"whole_slab": [-5.5, -4.79], "upper_half": [-5.5, -4.79]}, "after": {"whole_slab": [-5.97, -4.89], "upper_half": [-5.97, -4.89]}}}, "rise_of_the_vacuum_level_over_the_held_atoms'_potential": {"r²SCAN+rVV10": 0.42, "RPBE": 0.44, "rev-vdW-DF2": 0.45, "HSE06": 0.48}}, "other_structures": {"others_that_r²SCAN+rVV10_relaxed_to_within_0.01_to_0.2_eV_a_cell": 2, "some_with_other_sites_or_bonds (which needn't be the next lowest)": [{"r²SCAN+rVV10_energy_above_this_one_eV_a_cell": 0.49, "added_atoms": "4 Cl bonded to 1 Si. Broken bonds of the surface's own: 2. New ones: 2."}]}, "structure": {"about": "Relaxed in r²SCAN+rVV10, in Cartesian Å, and without its 48 deepest atoms.", "cell": [[10.872, 0.0, 0.0], [0.0, 10.872, 0.0], [0.0, 0.0, 29.0]], "added": ["Cl 2.69 5.44 12.87", "Cl 8.19 5.43 12.87", "Cl 5.47 8.19 12.87", "Cl 5.40 2.68 12.87"], "others": ["Si 10.42 8.55 11.22", "Si 0.45 2.32 11.21", "Si 5.96 7.63 10.94", "Si 4.91 3.25 10.94", "Si 7.69 5.93 10.93", "Si 3.19 4.94 10.93", "Si 1.97 0.71 10.52", "Si 8.91 10.16 10.52", "Si 1.20 9.50 9.80", "Si 9.67 1.37 9.80", "Si 9.48 6.92 9.76", "Si 1.40 3.95 9.76", "Si 4.14 6.73 9.73", "Si 6.73 4.14 9.73", "Si 6.84 9.43 9.71", "Si 4.03 1.45 9.71", "Si 0.00 5.44 8.52", "Si 2.70 8.17 8.50", "Si 8.17 2.71 8.50", "Si 5.44 10.87 8.46", "Si 0.00 0.00 8.26", "Si 5.44 5.44 8.25", "Si 8.16 8.12 8.23", "Si 2.71 2.76 8.23"]}, "run_times": ["r²SCAN+rVV10 relaxation of the starting surface in our DFT code, with other functionals' single points (72 atoms): 426 s on 16 vCPUs (AMD EPYC).", "r²SCAN+rVV10 relaxations of a gas in our DFT code, with other functionals' single points, 7 runs (1 to 3 atoms): 29 to 470 s each on 8 vCPUs (AMD EPYC).", "relaxations with the treatment undone, on the learned potential PET-MAD-S (1.6): 33 s on 16 vCPUs (AMD EPYC).", "r²SCAN+rVV10 relaxations of the surfaces that products leave behind, in our DFT code, with other functionals' single points, 3 runs (71 to 74 atoms): 1,084 to 5,193 s each on 16 vCPUs (AMD EPYC, Intel Xeon).", "HSE06 single points in our DFT code, from r²SCAN+rVV10's states (71 atoms): 52 s on one H200.", "basin hopping on the learned potentials PET-MAD-XS and PET-MAD-S (1.6), 2 runs (76 atoms): 547 to 591 s each on 16 vCPUs (AMD EPYC).", "r²SCAN+rVV10 relaxations of a coverage's candidates in our DFT code, with other functionals' single points, 2 runs (76 atoms): 481 to 2,284 s each on 16 vCPUs (AMD EPYC).", "relaxations with a learned potential, and not DFT, 2 runs (76 atoms): 1 s each on one shared H100.", "HSE06 single points in our DFT code, from r²SCAN+rVV10's states, 2 runs (73 to 74 atoms): 32 to 68 s each on one H100."]}